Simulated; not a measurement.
{"series": "Pt on C's site in different crystals, at a charge of +1, as a scatterer of heat", "what_changes": "the host, in order of its own conductivity", "about": "These values are gathered from the members' own records, and the series may have further members that aren't given here. A pair of members is compared in the methods that have both. The methods disagree on it if two put it in opposite orders, each by more than any stated margin, and it's otherwise too close to tell if one is within that margin. Signs are counted likewise. A percentage is null where the mean size is within the margin. Agreement between methods doesn't show that they're right.", "quantities": [{"quantity": "the thermal resistivity that 1e20 defects per cm³ add at 300 K, in m K/kW", "methods_and_checks": ["Each value is from VASP's force constants in that method, our T-matrix for one defect, and phono3py's Boltzmann equation, with our own sum over the three lowest branches. HSE06 and PBEsol take part of their force constants from r²SCAN, so the three aren't independent. Scattering by free carriers is left out, and for dopants that give them the measured added resistivity is typically four times r²SCAN's. For other impurities r²SCAN's is typically off by a factor of 1.6, either way. Both missed our pass mark of 1.5. Defects nearly always lower the conductivity, so the tally of signs says little here."], "members": [{"member": "3C-SiC", "r²SCAN": 5.21, "HSE06": 5.14}, {"member": "diamond", "note": "It's rough in every method, for a reason that its own record gives.", "r²SCAN": 2.35, "HSE06": 2.32, "PBEsol": 2.57}], "agreement": {"all methods": {"on_each_member's_sign": {"agree": 2, "disagree": 0}, "on_each_pair's_order": {"agree": 1, "disagree": 0}}, "HSE06 against r²SCAN": {"on_each_member's_sign": {"agree": 2, "disagree": 0}, "on_each_pair's_order": {"agree": 1, "disagree": 0}, "mean_difference": -0.05, "mean_absolute_difference_as_percent_of_the_mean_size": 1.3, "mean_absolute_difference_in_changes_between_members_as_percent_of_their_mean_size": 1.4}}}, {"quantity": "the fall in the conductivity, as a mean over directions, at 300 K with 1e20 defects per cm³, in per cent", "methods_and_checks": ["Each value is from VASP's force constants in that method, our T-matrix for one defect, and phono3py's Boltzmann equation, with our own sum over the three lowest branches. HSE06 and PBEsol take part of their force constants from r²SCAN, so the three aren't independent. Scattering by free carriers is left out, and for dopants that give them the measured added resistivity is typically four times r²SCAN's. For other impurities r²SCAN's is typically off by a factor of 1.6, either way. Both missed our pass mark of 1.5. Defects nearly always lower the conductivity, so the tally of signs says little here."], "members": [{"member": "3C-SiC", "r²SCAN": 71.3, "HSE06": 72.6}, {"member": "diamond", "note": "It's rough in every method, for a reason that its own record gives.", "r²SCAN": 84.1, "HSE06": 85.3, "PBEsol": 85.1}], "agreement": {"margin": 1.0, "all methods": {"on_each_member's_sign": {"agree": 2, "disagree": 0}, "on_each_pair's_order": {"agree": 1, "disagree": 0}}, "HSE06 against r²SCAN": {"on_each_member's_sign": {"agree": 2, "disagree": 0}, "on_each_pair's_order": {"agree": 1, "disagree": 0}, "mean_difference": 1.25, "mean_absolute_difference_as_percent_of_the_mean_size": 1.6, "mean_absolute_difference_in_changes_between_members_as_percent_of_their_mean_size": 0.8}}}, {"quantity": "the guest's mean stiffness against being moved alone, as a change in per cent from that of the atom that it replaces", "methods_and_checks": ["Each value is from VASP's force constants in that method, our T-matrix for one defect, and phono3py's Boltzmann equation, with our own sum over the three lowest branches. HSE06 and PBEsol take part of their force constants from r²SCAN, so the three aren't independent. Scattering by free carriers is left out, and for dopants that give them the measured added resistivity is typically four times r²SCAN's. For other impurities r²SCAN's is typically off by a factor of 1.6, either way. Both missed our pass mark of 1.5."], "members": [{"member": "3C-SiC", "r²SCAN": -10.0, "HSE06": -15.0}, {"member": "diamond", "note": "It's rough in every method, for a reason that its own record gives.", "r²SCAN": 3.0, "HSE06": -1.0, "PBEsol": 2.0}], "agreement": {"margin": 2.0, "all methods": {"on_each_member's_sign": {"agree": 1, "disagree": 0, "too_close_to_tell": 1}, "on_each_pair's_order": {"agree": 1, "disagree": 0}}, "HSE06 against r²SCAN": {"on_each_member's_sign": {"agree": 1, "disagree": 0, "too_close_to_tell": 1}, "on_each_pair's_order": {"agree": 1, "disagree": 0}, "mean_difference": -4.5, "mean_absolute_difference_as_percent_of_the_mean_size": 69.2, "mean_absolute_difference_in_changes_between_members_as_percent_of_their_mean_size": 7.7}}}]}